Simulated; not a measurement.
{"formula": "Li3NbO4", "space_group": "I-43m", "property": "quasiparticle band gap", "method": {"name": "G₀W₀ from r²SCAN, without phonons or spin–orbit coupling, but for the values that name the coupling", "program": "dft", "known_error": "In our tests on 47 oxides of early transition metals, G₀W₀ from r²SCAN was nearly always too wide: by 0.3 eV on average against ten band gaps, and by 1.2 against 37 edges of absorption. With Ti, V or Cr that is probably partly because our basis is incomplete."}, "notes": ["For the gap with spin–orbit coupling, each band edge is moved as the coupling moves it in r²SCAN.", "Excitons absorb light below this gap: by some tens of meV in a covalent semiconductor, by up to several tenths of an eV in an oxide, and by 1 to 4 eV where molecular ions or separate groups, such as NO₂⁻ or VO₄³⁻, hold them.", "The DFT code gives the quasiparticle levels, and our own scripts extrapolate them in plane waves and k-points and interpolate them onto a denser mesh of k-points."], "caution": "Some of these results are doubtful; see the notes after them.", "structure": {"cell": {"a": 8.397}, "sites": [["Li", "24g", 0.121, 0.121, 0.3938], ["Nb", "8c", 0.3594, 0.3594, 0.3594], ["O", "8c", 0.1134, 0.1134, 0.1134], ["O", "24g", 0.1229, 0.1229, 0.6373]], "relaxed_in": "r²SCAN", "starting_structure": "a measured one from the Crystallography Open Database"}, "values": {"band_gap_eV": 6.41, "gap_type": "indirect, but nearly direct", "valence_top_at": "N", "conduction_bottom_at": "Γ", "least_direct_gap_eV": 6.44, "least_direct_gap_at": "Γ", "numerical_error_eV": 0.07, "quasiparticle_weight_at_valence_top": 0.77, "quasiparticle_weight_at_conduction_bottom": 0.81, "gap_between_the_same_states_in_r²SCAN_eV": 4.52, "gap_between_the_same_states_with_bare_exchange_eV": 14.8, "band_gap_with_spin_orbit_eV": 6.41, "least_direct_gap_with_spin_orbit_eV": 6.43}, "ground_state": {"method": "r²SCAN", "program": "dft", "energy_above_hull_meV_per_atom": 0, "band_gap_eV": 4.48, "magnetic_order": "none"}, "notes_on_the_results": {"notes": ["Other k-points, in another valley or along a flat band, lie so near an edge in energy that whether the gap is direct is too close to tell.", "In r²SCAN the valence-band top is at Γ, where G₀W₀'s band is too near its own top to tell which is higher.", "On 27 k-points, with the screening and the empty bands cut off at 100 eV, G₀W₀'s gap is an unconverged 6.21 eV. Extrapolating the mesh, from 8 and 27 points, changes that by 0.00 eV. Extrapolating the basis, by runs with harder PAW files and cutoffs of up to 260 eV on a coarser mesh, and by a remainder that is fitted to higher cutoffs in small cells, changes it by +0.21 eV. The numerical error is about ±0.07 eV, mostly from the basis.", "Spin–orbit coupling changes r²SCAN's gap by under 0.02 eV."]}, "run_times": {"this_property": ["G₀W₀@r²SCAN quasiparticle energies with their ground state, 4 runs (32 atoms): from 56 s (2 k-points, 764 bands, 100 eV screening cutoff) to 34 min (2 k-points, 1,517 bands, 165 eV screening cutoff) on 4 vCPUs, summing to 38 min.", "G₀W₀@r²SCAN quasiparticle energies with their ground state, 2 runs (32 atoms): 8.7 min (3×3×3 k-mesh, 764 bands, 100 eV screening cutoff) and 14 min (2 k-points, 2,910 bands, 260 eV screening cutoff) on 16 vCPUs (Intel Xeon).", "r²SCAN single point with band energies, 2 runs (32 atoms, 32 k-points): 14 s (bands at 3 k-points) and 18 s (bands at 1 k-point) on 4 vCPUs (Intel Xeon).", "r²SCAN+SOC single point with band energies (32 atoms, 32 k-points, with a search for the band edges): 4.0 min on 16 vCPUs (Intel Xeon).", "Together these used 9.7 vCPU-hours."]}}